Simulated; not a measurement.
{"film": "amorphous In–Ga–Zn oxide (In:Ga:Zn = 2:1:2)", "defect": "an oxygen vacancy", "method": "Plane-wave PAW DFT in VASP 6.6.1, with the potentials In_d, Ga_d_GW, Zn, O and H, at 450 eV, in a periodic amorphous cell of about 72 metal atoms, made self-consistent at the one k-point (¼, ¼, ¼). Each run begins with a rough one in PBEsol, which in a charged cell gives a BRMIX warning, as it starts from neutral atoms. Every run is a single point at a structure that r²SCAN relaxed in our DFT code, in a cell that a learned potential had quenched. A defect's structure is a minimum from a search about one site. It needn't be the lowest there, nor its charge the stable one. The cell has one defect for about 100 O, and a uniform background cancels any charge. Its O are matched to the perfect film's by the least movement, which also names any vacant site, and a distance from the defect is from the nearest of that site and its H. The O K edge is the absorption of X-rays by one O's 1s electron, in the dipole approximation, as the mean of three polarisations. The cell is made self-consistent, without spin, with a whole 1s electron or half of one taken from that O and from the cell, in the meta-GGA r²SCAN or LAK. With that density held, the empty levels are found at four special k-points. A line's energy is its level, plus the cost in total energy of the whole hole in the same functional, plus one constant for each method, which puts crystalline ZnO's highest peak at 537.6 eV, the median of seven published spectra, which span 1.1 eV. Lines are Gaussians, 1 eV wide at half height, and there are no vibrations or excitations of a second electron. Everything is for 528 to 548 eV. The edge is where the cross-section first reaches 0.25 Mb, the mean energy is weighted by it, and a peak is a maximum that stands out by 3% of the highest. An initial-state shift is the depth of r²SCAN's 1s level with no hole, less the mean in the perfect cell. For that, the levels of the half of the atoms that lie furthest from the defect are aligned with the perfect cell's. The O is the hydroxyl's, or at a vacancy the one within 4 Å whose level the vacancy changes most, up or down. It's compared with the O at the same site of the perfect film. A film's spectrum would be the mean over all its O. In, Ga and Zn count as bonded to O within 2.65, 2.35 and 2.5 Å, and to H within 2.45, 2.2 and 2.25, and H to O within 1.3.", "film's_making": "The film is modelled by 7 cubic, periodic and stoichiometric cells of 161 atoms, with no surface and no hydrogen of their own. A learned potential cooled each from a melt, at 10 K/ps from 1,900 to 700 K, at no pressure. 1 more of this film's cells was dropped for beginning to crystallise. r²SCAN relaxed the cells to zero pressure, though a cube keeps a shear stress of about 1 GPa, and aged them: it put a vacancy (neutral, and +2) or a proton at each O, or a hydride beside each metal atom, relaxed, undid that and relaxed again, and kept any form that was over 0.04 eV lower with no O–O or metal–metal bond. A wider search can still find lower ones. A sputtered or ALD film isn't made so, and its structure may differ.", "known_errors": "At three sites in r²SCAN with a whole hole, a 3×3×3 mesh in place of the four k-points changed the cross-section by 1% on average, and moved the edge and peaks by at most 0.1 eV, though a faint peak can come or go. No larger cell was tried, and no second code has repeated a spectrum.", "lab_check": "Six measured peaks of crystalline β-Ga₂O₃, In₂O₃ and Mg(OH)₂ were compared with our nearest ones. On the scale that we had fixed beforehand, from the highest peaks of ZnO and MgO, r²SCAN's with a whole hole were 1.0 eV off on average, or 30% of the peaks' spacing, which misses our bar of 15%. That matched different peaks of MgO, so after seeing the spectra we set the scale here on ZnO alone. On it the miss is 0.5 eV (15%) with a whole hole in either functional, which is no fresh test. Half a hole does as well on the oxides, but gives no separate first peak in the hydroxide. The heights weren't checked, and we found no measured spectrum of a film like these or of a defect.", "series": "O K edges: oxygen vacancies in amorphous In–Ga–Zn oxide (In:Ga:Zn = 2:1:2)", "cell": {"name": "cell 7, site 113", "atoms_with_no_defect": "In28 Ga14 Zn28 O91", "side_Å": 12.69, "film's_density_g/cm³": 6.03}, "charge": "0", "metals_about_the_vacant_site_in_the_perfect_film": "InGaZn", "atoms_within_4_Å_of_the_defect_or_described_below,_by_their_numbers_in_this_cell,_xyz_in_Å": "the vacant site: 0.00 0.00 0.00; Ga 41: 1.54 0.80 0.10; Zn 66: -0.46 1.27 -1.24; Zn 44: 0.46 -1.00 2.37; O 136: -1.59 -0.96 1.96; O 124: -2.35 0.99 -0.97; O 116: 2.16 -0.12 1.69; In 21: -1.48 -2.48 0.40; O 119: 2.66 0.22 -1.36; O 95: -0.07 0.61 -3.07; O 115: -0.11 -3.06 -1.20; O 113: 2.39 2.33 0.87; O 91: 0.18 -2.90 1.89; O 123: -1.81 2.93 1.18; Ga 36: -3.11 1.91 0.38; O 93: -3.20 -1.83 -0.68; Zn 67: 1.87 -2.90 -1.56; O 86: -0.82 3.26 -1.75; In 12: 1.92 0.83 -3.20; In 15: -3.31 -0.32 -2.21", "O": "atom 119", "is": "the most changed O within 4 Å", "neighbours_(and_how_many_O_each_metal_has)": "Ga at 1.93 Å (3 O), In at 2.06 Å (5 O), In at 2.08 Å (4 O)", "from_the_defect_Å": 2.99, "in_the_perfect_film": "Ga at 1.86 Å (4 O), In at 2.09 Å (4 O), In at 2.10 Å (6 O)", "moved_from_there_Å": 0.09, "initial-state_shift_in_r²SCAN_eV": 0.1, "of_which_the_change_from_the_perfect_film_eV": -0.42, "absorption_in_the_perfect_film": {"cross-section_in_Mb_at_every_0.5_eV_from_528_eV": {"r²SCAN, whole hole": "0.00 0.00 0.00 0.00 0.00 0.01 0.03 0.10 0.25 0.56 0.94 1.10 0.95 0.79 0.80 0.85 0.85 0.79 0.68 0.69 0.70 0.59 0.50 0.53 0.56 0.52 0.48 0.47 0.43 0.38 0.33 0.30 0.28 0.27 0.26 0.25 0.27 0.30 0.33 0.37 0.40", "r²SCAN, half a hole": "0.00 0.00 0.00 0.00 0.00 0.02 0.06 0.14 0.29 0.52 0.79 0.97 0.96 0.86 0.84 0.94 1.03 0.97 0.91 0.93 0.87 0.75 0.69 0.71 0.68 0.65 0.63 0.59 0.54 0.47 0.42 0.38 0.35 0.31 0.29 0.30 0.32 0.34 0.37 0.40 0.41", "LAK, whole hole": "0.00 0.00 0.00 0.00 0.00 0.01 0.04 0.11 0.26 0.58 0.94 1.07 0.92 0.79 0.84 0.89 0.85 0.76 0.65 0.66 0.65 0.55 0.47 0.50 0.54 0.50 0.47 0.46 0.42 0.36 0.31 0.29 0.28 0.27 0.26 0.25 0.27 0.30 0.33 0.37 0.40"}, "peaks_in_eV_(and_Mb)": {"r²SCAN, whole hole": "533.5 (1.10), 535.6 (0.86), 537.8 (0.71), 539.9 (0.57)", "r²SCAN, half a hole": "533.7 (0.99), 536.0 (1.03)", "LAK, whole hole": "533.4 (1.07), 535.5 (0.89), 540.0 (0.54)"}, "edge_eV": {"r²SCAN, whole hole": 532.01, "r²SCAN, half a hole": 531.89, "LAK, whole hole": 531.98}, "mean_energy_eV": {"r²SCAN, whole hole": 538.24, "r²SCAN, half a hole": 538.48, "LAK, whole hole": 538.2}}, "absorption_with_the_defect": {"cross-section_in_Mb_at_every_0.5_eV_from_528_eV": {"r²SCAN, whole hole": "0.00 0.00 0.00 0.00 0.01 0.06 0.20 0.37 0.49 0.55 0.62 0.67 0.78 0.94 0.94 0.86 0.85 0.77 0.67 0.59 0.56 0.62 0.67 0.62 0.53 0.48 0.43 0.37 0.30 0.28 0.27 0.28 0.29 0.29 0.30 0.34 0.35 0.36 0.40 0.44 0.44", "r²SCAN, half a hole": "0.00 0.00 0.00 0.01 0.04 0.11 0.23 0.38 0.50 0.57 0.67 0.76 0.81 0.87 0.90 0.99 1.07 0.96 0.83 0.76 0.77 0.84 0.83 0.75 0.71 0.65 0.56 0.45 0.38 0.34 0.34 0.33 0.32 0.33 0.36 0.38 0.38 0.41 0.45 0.45 0.44", "LAK, whole hole": "0.00 0.00 0.00 0.00 0.01 0.08 0.23 0.38 0.47 0.53 0.61 0.70 0.86 0.96 0.87 0.80 0.82 0.75 0.64 0.56 0.54 0.60 0.64 0.60 0.51 0.46 0.42 0.36 0.29 0.26 0.26 0.27 0.28 0.29 0.30 0.33 0.35 0.36 0.40 0.43 0.43"}, "peaks_in_eV_(and_Mb)": {"r²SCAN, whole hole": "534.7 (0.96), 539.0 (0.67)", "r²SCAN, half a hole": "535.9 (1.07), 538.7 (0.85)", "LAK, whole hole": "534.5 (0.96), 539.0 (0.64)"}, "edge_eV": {"r²SCAN, whole hole": 531.15, "r²SCAN, half a hole": 531.07, "LAK, whole hole": 531.06}, "mean_energy_eV": {"r²SCAN, whole hole": 538.27, "r²SCAN, half a hole": 538.36, "LAK, whole hole": 538.23}}, "change_from_the_perfect_film_eV": {"edge": {"r²SCAN, whole hole": -0.86, "r²SCAN, half a hole": -0.82, "LAK, whole hole": -0.91}, "mean energy": {"r²SCAN, whole hole": 0.03, "r²SCAN, half a hole": -0.12, "LAK, whole hole": 0.02}}, "run_times": ["r²SCAN ground state, with core levels and field gradients, in VASP, 2 runs (160 to 161 atoms): 601 to 686 s each on 16 vCPUs (AMD EPYC, Intel Xeon).", "r²SCAN single point with a core hole, and its absorption at that density, in VASP, 2 runs (160 to 161 atoms): 2,719 to 3,309 s each on 16 vCPUs (AMD EPYC, Intel Xeon).", "r²SCAN single point with half a core hole, and its absorption at that density, in VASP, 2 runs (160 to 161 atoms): 1,460 to 1,770 s each on 16 vCPUs (AMD EPYC, Intel Xeon).", "LAK single point with a core hole, and its absorption at that density, in VASP, 2 runs (160 to 161 atoms): 1,851 to 2,716 s each on 16 vCPUs (Intel Xeon).", "LAK ground state, with core levels and field gradients, in VASP, 2 runs (160 to 161 atoms): 616 to 974 s each on 16 vCPUs (AMD EPYC, Intel Xeon)."]}